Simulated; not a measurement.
{"formula": "Fe3O4", "space_group": "Fd-3m", "property": "the elastic constants, and the bulk, shear and Young's moduli, in a hybrid", "method": {"name": "small strains in a hybrid, starting from the crystal as relaxed in B3LYP", "program": "dft", "run_in": "B3LYP", "in_general": "The crystal is strained slightly along each independent direction, in the hybrid that relaxed it and its own magnetic order. Each cell's atoms are relaxed on a coarse k-mesh, and r²SCAN's change of stress on a fine one corrects for that, except in a magnetic or correlated insulator, or where a strain nearly closes r²SCAN's gap. The moduli are Hill's means at 0 K. The DFT code relaxes the crystal and each strained cell's atoms, and gives the stresses. Our own scripts combine them and fit the constants."}, "caution": "Some of these results are doubtful; see the notes after them.", "structure": {"origin_choice": 2, "cell": {"a": 8.477}, "sites": [["Fe", "8a", 0.125, 0.125, 0.125], ["Fe", "16d", 0.5, 0.5, 0.5], ["O", "32e", 0.2544, 0.2544, 0.2544]], "relaxed_in": "B3LYP", "starting_structure": "a measured one from the Crystallography Open Database"}, "values": {"bulk_modulus_in_GPa": null, "shear_modulus_in_GPa": null, "Young's_modulus_in_GPa": null}, "notes_on_the_results": {"notes": ["There are no reliable elastic constants in B3LYP. A strained cell lies 2.1 meV per atom lower than it would if its stress were linear in the strain, so the stresses give no reliable elastic constants. That can happen where a strain lets an open shell's orbitals or spins settle into another state, or where the crystal is near an instability.", "A linear fit to the stresses all the same gives, in GPa, C₁₁ = 217, C₁₂ = 161, C₄₄ = 57.5 (atoms relaxed under strains of about 1%, averaged over magnetic domains). By those the crystal would be mechanically unstable. These numbers may be far off, and don't count as results."]}, "run_times": {"this_calculation": ["B3LYP relaxation in a fixed cell for the elastic constants, 7 runs (14 atoms, 75 k-points, spin-polarised): from 4.1 min (3 steps) to 34 min (9 steps) on 16 vCPUs (AMD EPYC), summing to 2.3 h."]}}